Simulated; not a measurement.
{"material": "PtSi on AlN(000-1)", "family": "contacts to nitride semiconductors", "design": {"semiconductor": "AlN", "face": "(000-1)", "contact": "PtSi"}, "name": "PtSi on AlN(000-1)", "semiconductor": "AlN", "semiconductor_face": "(000-1)", "contact": "PtSi", "contact_structure": "MnP type", "contact_space_group": "Pnma", "spin": "none, so any magnetic order is left out", "terminating_element": null, "segregated_element": null, "method": "Periodic cells of alternating semiconductor and contact, each with two interfaces and its own orientation of the contact, which takes the strain. The learned potential PET-MAD chose each cell's endings and arrangement. Our DFT code then relaxed all but the semiconductor's middle in r²SCAN (PAW, 480 eV). A barrier joins r²SCAN's Fermi level to the bulk's HSE06 band edges through the electrostatic potential in that middle, with spin–orbit coupling in the valence edge. It is the named face's, and the interface energy is the mean of that face's and the opposite one's. The interface energy is against the bulk semiconductor and the strained contact, whose strain energy is the learned potential's, at the chemical potentials given, which are in the middle of any range that is left free, and against the pure element for any added atoms. That with no reservoir has each cell at the potentials that favour it least, of those that the two crystals allow. A relaxation has settled once its forces are under 0.12 eV/Å and the next step promises under 0.03 eV, or once they are under 0.35 eV/Å and two steps have gained under 0.03 eV.", "check_against_measurements": {"summary": "This method failed its comparison with measurements on such contacts. Against published electron barriers of 13 contacts on GaN and AlN, it was 1.16 eV off (root mean square), though studies of n-type and p-type layers differ by more than that among themselves. Within one study, the difference between two contacts was 1.00 eV off, which is worse than the 0.42 eV of predicting none. AlGaN₂, BN, most compounds and interface energies are unchecked. That comparison came before the search was made to favour stoichiometric faces, and a rerun of most of its cases was still worse than predicting none. The calculated gaps of GaN and AlN are 3.15 and 5.61 eV, against a measured 3.43 (Liu et al., MRS Proceedings) and 6.02 (Physical Review B 82, 075208, 2010). So these values are this method's, and aren't known to be a real contact's.", "properties": {}}, "notes": ["on this polar face the barrier is rough, as the potential's slope in the semiconductor's middle is followed in a straight line to the face", "every interface is clean and at 0 K; the search lets the outer 3 to 4 Å of each crystal mix, which for a reactive metal can take up most or all of the contact, as that may be only 11 Å thick", "the search is short and can miss the lowest arrangement, and the barriers have no image lowering or band bending", "the k-mesh is shifted to leave out the zone's centre, so states at a band's very edge aren't sampled; a negative barrier means that the Fermi level lies in the band, and its size is rough", "VASP supplied the band edges' small steps from the k-mesh to the true extrema, and the spin–orbit shift", "in choosing the cells, any more or less N than a stoichiometric face has was priced at whichever end of the semiconductor's range of chemical potentials favours it least", "the search could add or remove outer atoms, so the element that meets the contact needn't be the one that usually ends this face"], "electron_barrier_eV": 2.29, "hole_barrier_eV": 3.32, "hse06_band_gap_eV": 5.61, "interface_energy_J_per_m2": 1.52, "interface_energy_with_no_reservoir_J_per_m2": 1.72, "values_are": "means over the cells", "cells_without_a_result": 0, "barrier_standard_error_eV": 0.52, "barrier_standard_error_is": "from these cells' scatter", "chemical_potentials_against_the_elements_eV": {"Al": -1.63, "N": -1.63, "Pt": -0.69, "Si": -0.69}, "cells": [{"contact_face": "(010)", "contact_strains_percent": [4.5, -4.2], "area_angstrom2": 33.4, "formula": "Al36N36Pt14Si12", "electron_barrier_eV": 2.8, "hole_barrier_eV": 2.8, "interface_energy_J_per_m2": 1.38, "rough_electron_barrier_at_the_opposite_face_eV": 3.13, "k_mesh": [6, 4, 1], "largest_force_eV_per_angstrom": 0.022, "relaxation_settled": true, "thickest_mixed_layer_angstrom": 0.0, "contact_atoms": 26, "contact_atoms_over_3.6_angstrom_from_the_semiconductors": 17, "structure_from_the_learned_potential": {"lattice_angstrom": [[4.659, 2.69, 0.0], [-3.106, 5.38, 0.0], [-3.319, 0.933, 34.652]], "species": ["Pt", "Si", "Si", "Pt", "Pt", "Pt", "Al", "Al", "Al", "Al", "N", "N", "N", "N", "Al", "Al", "Al", "Al", "N", "N", "N", "N", "Al", "Al", "Al", "Al", "N", "N", "N", "N", "Al", "Al", "Al", "Al", "N", "N", "N", "N", "Al", "Al", "Al", "Al", "N", "N", "N", "N", "Al", "Al", "Al", "Al", "N", "N", "N", "N", "Al", "Al", "Al", "Al", "N", "N", "N", "N", "Al", "Al", "Al", "Al", "N", "N", "N", "N", "Al", "Al", "Al", "Al", "N", "N", "N", "N", "Si", "Si", "Pt", "Pt", "Pt", "Pt", "Si", "Si", "Pt", "Si", "Si", "Pt", "Pt", "Si", "Si", "Pt", "Pt", "Si", "Si", "Pt"], "cartesian_positions_angstrom": [[1.864, 6.628, -13.797], [-0.486, 3.255, -13.313], [2.791, 2.359, -13.313], [-0.693, 5.534, -12.734], [-0.108, 1.088, -12.564], [1.72, 4.214, -12.438], [3.087, 5.29, -10.301], [1.537, 2.737, -10.278], [0.011, 5.37, -10.296], [0.02, 0.057, -10.246], [1.572, 6.296, -9.743], [-0.049, 3.568, -9.685], [1.581, 0.937, -9.677], [3.1, 3.554, -9.6], [1.56, 6.279, -7.782], [-0.014, 3.582, -7.76], [1.561, 0.908, -7.752], [3.101, 3.58, -7.711], [0.009, 5.382, -7.195], [-3.095, 5.374, -7.18], [3.097, 5.382, -7.173], [1.538, 2.691, -7.164], [3.102, 5.383, -5.265], [0.004, 5.38, -5.275], [0.006, -0.004, -5.268], [1.547, 2.69, -5.26], [1.551, 6.276, -4.682], [1.556, 0.895, -4.686], [3.107, 3.584, -4.69], [-0.004, 3.588, -4.684], [1.553, 6.276, -2.781], [1.553, 0.897, -2.781], [3.106, 3.586, -2.781], [0.0, 3.586, -2.781], [3.106, 5.38, -2.193], [0.0, 5.38, -2.193], [0.0, 0.0, -2.193], [1.553, 2.69, -2.193], [3.106, 5.38, -0.294], [0.0, 5.38, -0.294], [0.0, 0.0, -0.294], [1.553, 2.69, -0.294], [1.553, 6.276, 0.294], [1.553, 0.897, 0.294], [3.106, 3.586, 0.294], [0.0, 3.586, 0.294], [1.553, 6.276, 2.193], [1.553, 0.897, 2.193], [3.106, 3.586, 2.193], [0.0, 3.586, 2.193], [3.106, 5.38, 2.781], [0.0, 5.38, 2.781], [0.0, 0.0, 2.781], [1.553, 2.69, 2.781], [3.109, 5.383, 4.679], [0.004, 5.379, 4.68], [-0.001, -0.002, 4.671], [1.551, 2.689, 4.671], [1.555, 6.279, 5.286], [1.55, 0.895, 5.27], [3.104, 3.584, 5.269], [0.004, 3.586, 5.287], [3.105, 3.588, 7.151], [-1.552, 6.274, 7.152], [0.003, 3.584, 7.187], [1.552, 6.28, 7.184], [-0.012, 5.389, 7.77], [3.107, 5.362, 7.771], [-0.006, 0.024, 7.783], [1.573, 2.673, 7.784], [4.625, 2.673, 9.662], [0.032, 5.362, 9.665], [-1.551, 2.721, 9.666], [1.526, 2.666, 9.663], [1.557, 6.299, 10.161], [0.023, 3.573, 10.153], [-1.586, 6.255, 10.332], [3.075, 3.566, 10.346], [-1.587, 5.794, 12.048], [2.672, 3.796, 12.064], [2.294, 6.172, 12.335], [0.277, 4.288, 12.32], [1.685, 2.136, 13.714], [4.24, 3.088, 13.822], [0.528, 6.003, 13.941], [-0.747, 2.853, 13.946], [0.373, 4.316, 15.719], [-1.671, 5.864, 15.623], [2.753, 3.694, 15.712], [2.364, 6.236, 15.841], [1.642, 2.157, 17.295], [0.546, 6.052, 17.581], [-0.738, 2.783, 17.55], [4.252, 3.026, 17.696], [0.354, 4.218, 19.1], [-1.589, 5.875, 19.252], [2.714, 3.769, 19.416], [2.308, 6.262, 19.433]]}, "structure_relaxed_in_r2scan": {"lattice_angstrom": [[4.659, 2.69, 0.0], [-3.106, 5.38, 0.0], [-3.259, 0.878, 34.641]], "species": ["Pt", "Si", "Si", "Pt", "Pt", "Pt", "Al", "Al", "Al", "Al", "N", "N", "N", "N", "Al", "Al", "Al", "Al", "N", "N", "N", "N", "Al", "Al", "Al", "Al", "N", "N", "N", "N", "Al", "Al", "Al", "Al", "N", "N", "N", "N", "Al", "Al", "Al", "Al", "N", "N", "N", "N", "Al", "Al", "Al", "Al", "N", "N", "N", "N", "Al", "Al", "Al", "Al", "N", "N", "N", "N", "Al", "Al", "Al", "Al", "N", "N", "N", "N", "Al", "Al", "Al", "Al", "N", "N", "N", "N", "Si", "Si", "Pt", "Pt", "Pt", "Pt", "Si", "Si", "Pt", "Si", "Si", "Pt", "Pt", "Si", "Si", "Pt", "Pt", "Si", "Si", "Pt"], "cartesian_positions_angstrom": [[1.819, 6.7, -13.811], [-0.581, 3.26, -13.354], [2.692, 2.382, -13.336], [-0.715, 5.558, -12.717], [-0.183, 1.117, -12.553], [1.671, 4.246, -12.414], [3.088, 5.28, -10.307], [1.535, 2.743, -10.283], [0.012, 5.373, -10.301], [0.022, 0.063, -10.257], [1.577, 6.298, -9.736], [-0.056, 3.571, -9.679], [1.583, 0.939, -9.665], [3.101, 3.546, -9.587], [1.564, 6.28, -7.798], [-0.014, 3.58, -7.771], [1.564, 0.909, -7.763], [3.104, 3.576, -7.719], [0.012, 5.382, -7.191], [-3.09, 5.373, -7.172], [3.099, 5.381, -7.167], [1.538, 2.692, -7.156], [3.104, 5.383, -5.27], [0.006, 5.38, -5.282], [0.007, -0.005, -5.271], [1.547, 2.689, -5.264], [1.552, 6.275, -4.677], [1.557, 0.894, -4.681], [3.108, 3.585, -4.684], [-0.003, 3.59, -4.679], [1.553, 6.276, -2.781], [1.553, 0.897, -2.781], [3.106, 3.586, -2.781], [0.0, 3.586, -2.781], [3.106, 5.38, -2.193], [0.0, 5.38, -2.193], [0.0, 0.0, -2.193], [1.553, 2.69, -2.193], [3.106, 5.38, -0.294], [0.0, 5.38, -0.294], [0.0, 0.0, -0.294], [1.553, 2.69, -0.294], [1.553, 6.276, 0.294], [1.553, 0.897, 0.294], [3.106, 3.586, 0.294], [0.0, 3.586, 0.294], [1.553, 6.276, 2.193], [1.553, 0.897, 2.193], [3.106, 3.586, 2.193], [0.0, 3.586, 2.193], [3.106, 5.38, 2.781], [0.0, 5.38, 2.781], [0.0, 0.0, 2.781], [1.553, 2.69, 2.781], [3.107, 5.384, 4.686], [0.004, 5.377, 4.686], [-0.002, -0.003, 4.675], [1.549, 2.689, 4.675], [1.553, 6.28, 5.283], [1.549, 0.895, 5.26], [3.103, 3.583, 5.259], [0.004, 3.584, 5.286], [3.105, 3.586, 7.147], [-1.553, 6.274, 7.149], [0.005, 3.58, 7.199], [1.55, 6.282, 7.194], [-0.016, 5.39, 7.75], [3.105, 5.358, 7.751], [-0.005, 0.03, 7.771], [1.58, 2.669, 7.772], [4.62, 2.676, 9.664], [0.03, 5.362, 9.657], [-1.553, 2.722, 9.658], [1.524, 2.664, 9.665], [1.557, 6.299, 10.119], [0.021, 3.574, 10.103], [-1.588, 6.248, 10.324], [3.068, 3.571, 10.34], [-1.564, 5.803, 12.044], [2.684, 3.813, 12.062], [2.322, 6.169, 12.329], [0.286, 4.317, 12.304], [1.677, 2.152, 13.689], [4.248, 3.079, 13.808], [0.541, 6.013, 13.937], [-0.729, 2.871, 13.951], [0.403, 4.306, 15.701], [-1.636, 5.889, 15.584], [2.752, 3.688, 15.692], [2.363, 6.285, 15.818], [1.614, 2.154, 17.286], [0.521, 6.054, 17.521], [-0.753, 2.813, 17.529], [4.23, 3.019, 17.663], [0.329, 4.275, 19.1], [-1.621, 5.882, 19.236], [2.668, 3.753, 19.346], [2.334, 6.228, 19.414]]}}, {"contact_face": "(100)", "contact_strains_percent": [4.5, -0.7], "area_angstrom2": 66.8, "formula": "Al72N72Pt31Si30", "electron_barrier_eV": 1.77, "hole_barrier_eV": 3.84, "interface_energy_J_per_m2": 1.65, "rough_electron_barrier_at_the_opposite_face_eV": 3.2, "k_mesh": [4, 4, 1], "largest_force_eV_per_angstrom": 0.053, "relaxation_settled": true, "thickest_mixed_layer_angstrom": 0.0, "contact_atoms": 61, "contact_atoms_over_3.6_angstrom_from_the_semiconductors": 41, "structure_from_the_learned_potential": {"lattice_angstrom": [[6.212, 0.0, 0.0], [0.0, 10.759, 0.0], [2.125, -3.219, 37.134]], "species": ["Pt", "Pt", "Pt", "Pt", "Pt", "Pt", "Si", "Si", "Si", "Si", "Si", "Si", "Pt", "Pt", "Pt", "Pt", "Pt", "Pt", "Pt", "Al", "Al", "Al", "Al", "Al", "Al", "Al", "Al", "N", "N", "N", "N", "N", "N", "N", "N", "Al", "Al", "Al", "Al", "Al", "Al", "Al", "Al", "N", "N", "N", "N", "N", "N", "N", "N", "Al", "Al", "Al", "Al", "Al", "Al", "Al", "Al", "N", "N", "N", "N", "N", "N", "N", "N", "Al", "Al", "Al", "Al", "Al", "Al", "Al", "Al", "N", "N", "N", "N", "N", "N", "N", "N", "Al", "Al", "Al", "Al", "Al", "Al", "Al", "Al", "N", "N", "N", "N", "N", "N", "N", "N", "Al", "Al", "Al", "Al", "Al", "Al", "Al", "Al", "N", "N", "N", "N", "N", "N", "N", "N", "Al", "Al", "Al", "Al", "Al", "Al", "Al", "Al", "N", "N", "N", "N", "N", "N", "N", "N", "Al", "Al", "Al", "Al", "Al", "Al", "Al", "Al", "N", "N", "N", "N", "N", "N", "N", "N", "Al", "Al", "Al", "Al", "Al", "Al", "Al", "Al", "N", "N", "N", "N", "N", "N", "N", "N", "Si", "Si", "Si", "Pt", "Si", "Si", "Si", "Pt", "Pt", "Pt", "Pt", "Pt", "Si", "Si", "Si", "Si", "Si", "Si", "Pt", "Pt", "Pt", "Pt", "Pt", "Pt", "Si", "Si", "Si", "Si", "Si", "Si", "Pt", "Pt", "Pt", "Pt", "Pt", "Pt", "Si", "Si", "Si", "Si", "Si", "Si"], "cartesian_positions_angstrom": [[2.676, 2.26, -15.496], [2.661, 5.933, -15.507], [2.67, 9.6, -15.427], [5.118, 4.122, -15.373], [5.117, 7.681, -15.332], [5.21, 0.494, -15.269], [0.436, 5.896, -14.386], [0.388, 2.374, -14.363], [0.365, 9.401, -14.24], [3.185, 0.488, -13.457], [3.868, 4.155, -13.237], [3.855, 7.558, -13.209], [2.131, 2.526, -12.756], [2.375, 5.84, -12.691], [2.145, 9.216, -12.643], [4.972, 1.915, -12.631], [6.17, 4.402, -12.617], [6.174, 7.409, -12.563], [4.946, 9.885, -12.436], [1.53, 8.066, -10.304], [3.111, 10.687, -10.29], [0.021, 5.407, -10.294], [6.154, 10.736, -10.293], [1.564, 2.704, -10.294], [4.724, 8.104, -10.274], [3.076, 5.424, -10.278], [4.677, 2.686, -10.239], [1.539, 0.867, -9.768], [4.657, 6.292, -9.714], [3.125, 3.612, -9.7], [3.122, 8.92, -9.66], [4.619, 0.884, -9.65], [0.014, 3.589, -9.656], [1.541, 6.299, -9.629], [0.028, 8.982, -9.609], [1.547, 0.887, -7.792], [4.661, 6.28, -7.771], [3.111, 3.596, -7.769], [3.107, 8.949, -7.742], [0.005, 3.592, -7.746], [4.647, 0.892, -7.737], [1.549, 6.286, -7.733], [0.009, 8.968, -7.716], [1.562, 2.68, -7.202], [3.091, 10.752, -7.185], [3.11, 5.383, -7.181], [4.657, 2.692, -7.184], [6.212, 0.011, -7.173], [6.206, 5.382, -7.172], [4.663, 8.064, -7.165], [1.558, 8.07, -7.146], [-0.002, 5.38, -5.266], [1.556, 8.069, -5.252], [0.002, 0.005, -5.265], [1.557, 2.686, -5.28], [3.109, 5.379, -5.27], [4.66, 8.066, -5.261], [3.1, 10.758, -5.27], [4.658, 2.691, -5.272], [4.658, 6.274, -4.68], [6.211, 8.969, -4.683], [4.655, 0.897, -4.69], [6.214, 3.582, -4.691], [1.554, 6.272, -4.683], [3.108, 8.968, -4.68], [1.553, 0.898, -4.684], [3.105, 3.585, -4.689], [4.659, 6.276, -2.781], [6.212, 8.966, -2.781], [4.659, 0.897, -2.781], [6.212, 3.586, -2.781], [1.553, 6.276, -2.781], [3.106, 8.966, -2.781], [1.553, 0.897, -2.781], [3.106, 3.586, -2.781], [0.0, 5.38, -2.193], [1.553, 8.069, -2.193], [0.0, 0.0, -2.193], [1.553, 2.69, -2.193], [3.106, 5.38, -2.193], [4.659, 8.069, -2.193], [3.106, 10.759, -2.193], [4.659, 2.69, -2.193], [0.0, 5.38, -0.294], [1.553, 8.069, -0.294], [0.0, 0.0, -0.294], [1.553, 2.69, -0.294], [3.106, 5.38, -0.294], [4.659, 8.069, -0.294], [3.106, 10.759, -0.294], [4.659, 2.69, -0.294], [4.659, 6.276, 0.294], [6.212, 8.966, 0.294], [4.659, 0.897, 0.294], [6.212, 3.586, 0.294], [1.553, 6.276, 0.294], [3.106, 8.966, 0.294], [1.553, 0.897, 0.294], [3.106, 3.586, 0.294], [4.659, 6.276, 2.193], [6.212, 8.966, 2.193], [4.659, 0.897, 2.193], [6.212, 3.586, 2.193], [1.553, 6.276, 2.193], [3.106, 8.966, 2.193], [1.553, 0.897, 2.193], [3.106, 3.586, 2.193], [0.0, 5.38, 2.781], [1.553, 8.069, 2.781], [0.0, 0.0, 2.781], [1.553, 2.69, 2.781], [3.106, 5.38, 2.781], [4.659, 8.069, 2.781], [3.106, 10.759, 2.781], [4.659, 2.69, 2.781], [0.002, 5.374, 4.663], [1.552, 8.077, 4.651], [0.002, 0.01, 4.674], [1.552, 2.68, 4.675], [3.114, 5.375, 4.671], [4.661, 8.071, 4.672], [3.098, 10.768, 4.68], [4.661, 2.683, 4.67], [4.669, 6.273, 5.272], [6.221, 8.978, 5.271], [4.656, 0.895, 5.307], [6.211, 3.577, 5.29], [1.553, 6.286, 5.247], [3.096, 8.971, 5.269], [1.545, 0.898, 5.332], [3.107, 3.57, 5.281], [1.554, 6.281, 7.108], [3.093, 8.982, 7.138], [0.004, 8.998, 7.142], [4.685, 6.272, 7.158], [3.095, 3.562, 7.158], [0.017, 3.574, 7.173], [4.651, 0.884, 7.196], [1.532, 0.902, 7.247], [3.092, 5.369, 7.677], [4.662, 8.106, 7.686], [0.052, 5.363, 7.76], [1.542, 8.07, 7.799], [3.102, 10.746, 7.818], [4.664, 2.684, 7.836], [1.553, 2.706, 7.859], [6.179, 10.75, 7.87], [3.127, 5.4, 9.508], [4.682, 8.076, 9.524], [0.043, 5.391, 9.643], [1.539, 8.069, 9.667], [3.006, 0.0, 9.697], [4.662, 2.694, 9.704], [1.544, 2.649, 9.779], [0.005, 0.019, 9.793], [4.677, 6.286, 9.868], [3.13, 8.914, 10.271], [3.123, 3.654, 10.296], [1.524, 0.894, 10.274], [1.63, 6.276, 10.331], [6.184, 8.938, 10.37], [4.569, 0.899, 10.41], [6.196, 3.609, 10.402], [3.403, 8.408, 11.951], [3.41, 4.163, 11.973], [2.196, 6.282, 12.064], [4.83, 6.278, 12.035], [4.16, 0.904, 12.131], [5.923, 8.473, 12.116], [5.928, 4.075, 12.142], [2.036, 0.903, 13.516], [4.348, 9.828, 13.501], [4.35, 2.724, 13.511], [1.622, 8.158, 13.489], [1.623, 4.425, 13.513], [6.159, 6.288, 14.072], [0.4, 10.05, 14.391], [0.409, 2.51, 14.394], [3.441, 8.068, 15.226], [3.5, 0.904, 15.315], [3.448, 4.499, 15.233], [4.834, 6.288, 16.075], [4.871, 9.864, 16.22], [4.877, 2.708, 16.218], [1.116, 8.08, 16.227], [1.121, 0.897, 16.292], [1.129, 4.467, 16.25], [2.503, 6.279, 17.186], [2.5, 9.828, 17.228], [2.506, 2.713, 17.237], [5.615, 8.047, 17.964], [5.624, 0.887, 18.0], [5.626, 4.497, 17.966], [4.236, 6.256, 18.918], [4.234, 9.856, 18.926], [4.256, 2.688, 18.91], [1.744, 8.057, 19.01], [1.76, 0.899, 19.026], [1.759, 4.496, 19.021], [0.36, 6.273, 20.056], [0.385, 9.848, 20.034], [0.386, 2.698, 20.028], [3.377, 8.063, 20.794], [3.459, 0.885, 20.77], [3.446, 4.533, 20.792]]}, "structure_relaxed_in_r2scan": {"lattice_angstrom": [[6.212, 0.0, 0.0], [0.0, 10.759, 0.0], [2.133, -3.298, 37.102]], "species": ["Pt", "Pt", "Pt", "Pt", "Pt", "Pt", "Si", "Si", "Si", "Si", "Si", "Si", "Pt", "Pt", "Pt", "Pt", "Pt", "Pt", "Pt", "Al", "Al", "Al", "Al", "Al", "Al", "Al", "Al", "N", "N", "N", "N", "N", "N", "N", "N", "Al", "Al", "Al", "Al", "Al", "Al", "Al", "Al", "N", "N", "N", "N", "N", "N", "N", "N", "Al", "Al", "Al", "Al", "Al", "Al", "Al", "Al", "N", "N", "N", "N", "N", "N", "N", "N", "Al", "Al", "Al", "Al", "Al", "Al", "Al", "Al", "N", "N", "N", "N", "N", "N", "N", "N", "Al", "Al", "Al", "Al", "Al", "Al", "Al", "Al", "N", "N", "N", "N", "N", "N", "N", "N", "Al", "Al", "Al", "Al", "Al", "Al", "Al", "Al", "N", "N", "N", "N", "N", "N", "N", "N", "Al", "Al", "Al", "Al", "Al", "Al", "Al", "Al", "N", "N", "N", "N", "N", "N", "N", "N", "Al", "Al", "Al", "Al", "Al", "Al", "Al", "Al", "N", "N", "N", "N", "N", "N", "N", "N", "Al", "Al", "Al", "Al", "Al", "Al", "Al", "Al", "N", "N", "N", "N", "N", "N", "N", "N", "Si", "Si", "Si", "Pt", "Si", "Si", "Si", "Pt", "Pt", "Pt", "Pt", "Pt", "Si", "Si", "Si", "Si", "Si", "Si", "Pt", "Pt", "Pt", "Pt", "Pt", "Pt", "Si", "Si", "Si", "Si", "Si", "Si", "Pt", "Pt", "Pt", "Pt", "Pt", "Pt", "Si", "Si", "Si", "Si", "Si", "Si"], "cartesian_positions_angstrom": [[2.66, 2.368, -15.555], [2.654, 6.022, -15.574], [2.667, 9.639, -15.488], [5.166, 4.229, -15.374], [5.158, 7.797, -15.327], [5.191, 0.602, -15.211], [0.463, 6.035, -14.41], [0.364, 2.454, -14.401], [0.329, 9.527, -14.256], [3.186, 0.624, -13.531], [3.855, 4.275, -13.309], [3.86, 7.736, -13.262], [2.09, 2.606, -12.81], [2.439, 5.989, -12.725], [2.133, 9.405, -12.713], [4.907, 2.116, -12.663], [6.193, 4.58, -12.63], [6.201, 7.52, -12.54], [4.902, 9.991, -12.447], [1.521, 8.05, -10.334], [3.112, 10.661, -10.314], [0.028, 5.395, -10.273], [6.158, 10.719, -10.276], [1.568, 2.699, -10.328], [4.731, 8.092, -10.289], [3.078, 5.438, -10.312], [4.663, 2.684, -10.247], [1.544, 0.866, -9.763], [4.666, 6.282, -9.702], [3.116, 3.625, -9.7], [3.118, 8.892, -9.661], [4.618, 0.881, -9.653], [0.013, 3.571, -9.654], [1.542, 6.291, -9.617], [0.032, 8.974, -9.594], [1.551, 0.883, -7.814], [4.661, 6.272, -7.784], [3.107, 3.597, -7.791], [3.105, 8.934, -7.766], [0.005, 3.579, -7.764], [4.646, 0.884, -7.756], [1.553, 6.278, -7.744], [0.012, 8.96, -7.726], [1.564, 2.674, -7.194], [3.092, 10.74, -7.186], [3.112, 5.378, -7.168], [4.653, 2.685, -7.181], [6.213, 0.007, -7.171], [6.208, 5.371, -7.167], [4.664, 8.057, -7.159], [1.558, 8.062, -7.137], [-0.002, 5.374, -5.273], [1.556, 8.065, -5.257], [0.002, 0.003, -5.274], [1.557, 2.681, -5.287], [3.109, 5.375, -5.274], [4.659, 8.062, -5.268], [3.1, 10.752, -5.282], [4.656, 2.687, -5.281], [4.66, 6.272, -4.671], [6.211, 8.968, -4.675], [4.654, 0.894, -4.683], [6.214, 3.579, -4.683], [1.553, 6.269, -4.673], [3.109, 8.965, -4.671], [1.554, 0.895, -4.677], [3.105, 3.582, -4.679], [4.659, 6.276, -2.781], [6.212, 8.966, -2.781], [4.659, 0.897, -2.781], [6.212, 3.586, -2.781], [1.553, 6.276, -2.781], [3.106, 8.966, -2.781], [1.553, 0.897, -2.781], [3.106, 3.586, -2.781], [0.0, 5.38, -2.193], [1.553, 8.069, -2.193], [0.0, 0.0, -2.193], [1.553, 2.69, -2.193], [3.106, 5.38, -2.193], [4.659, 8.069, -2.193], [3.106, 10.759, -2.193], [4.659, 2.69, -2.193], [0.0, 5.38, -0.294], [1.553, 8.069, -0.294], [0.0, 0.0, -0.294], [1.553, 2.69, -0.294], [3.106, 5.38, -0.294], [4.659, 8.069, -0.294], [3.106, 10.759, -0.294], [4.659, 2.69, -0.294], [4.659, 6.276, 0.294], [6.212, 8.966, 0.294], [4.659, 0.897, 0.294], [6.212, 3.586, 0.294], [1.553, 6.276, 0.294], [3.106, 8.966, 0.294], [1.553, 0.897, 0.294], [3.106, 3.586, 0.294], [4.659, 6.276, 2.193], [6.212, 8.966, 2.193], [4.659, 0.897, 2.193], [6.212, 3.586, 2.193], [1.553, 6.276, 2.193], [3.106, 8.966, 2.193], [1.553, 0.897, 2.193], [3.106, 3.586, 2.193], [0.0, 5.38, 2.781], [1.553, 8.069, 2.781], [0.0, 0.0, 2.781], [1.553, 2.69, 2.781], [3.106, 5.38, 2.781], [4.659, 8.069, 2.781], [3.106, 10.759, 2.781], [4.659, 2.69, 2.781], [-0.0, 5.376, 4.674], [1.552, 8.077, 4.655], [0.002, 0.011, 4.681], [1.551, 2.678, 4.68], [3.119, 5.377, 4.682], [4.661, 8.068, 4.684], [3.096, 10.769, 4.686], [4.66, 2.683, 4.675], [4.672, 6.275, 5.281], [6.222, 8.98, 5.258], [4.656, 0.896, 5.297], [6.212, 3.575, 5.278], [1.556, 6.288, 5.234], [3.096, 8.974, 5.257], [1.546, 0.899, 5.326], [3.106, 3.57, 5.27], [1.56, 6.28, 7.104], [3.092, 8.984, 7.137], [0.004, 9.0, 7.139], [4.691, 6.27, 7.202], [3.094, 3.562, 7.159], [0.021, 3.573, 7.172], [4.65, 0.884, 7.199], [1.532, 0.904, 7.262], [3.089, 5.363, 7.656], [4.661, 8.119, 7.662], [0.069, 5.354, 7.728], [1.541, 8.071, 7.775], [3.103, 10.746, 7.804], [4.664, 2.686, 7.817], [1.554, 2.706, 7.841], [6.178, 10.75, 7.846], [3.135, 5.401, 9.506], [4.677, 8.077, 9.516], [0.058, 5.394, 9.635], [1.536, 8.063, 9.663], [3.011, -0.007, 9.705], [4.66, 2.703, 9.704], [1.541, 2.656, 9.788], [0.004, 0.013, 9.791], [4.696, 6.287, 9.763], [3.125, 8.914, 10.249], [3.118, 3.654, 10.274], [1.525, 0.894, 10.232], [1.638, 6.277, 10.287], [6.18, 8.934, 10.335], [4.574, 0.902, 10.374], [6.194, 3.618, 10.376], [3.376, 8.404, 11.948], [3.366, 4.18, 11.968], [2.221, 6.273, 12.05], [4.794, 6.289, 11.949], [4.234, 0.915, 12.112], [5.909, 8.464, 12.094], [5.912, 4.105, 12.129], [2.049, 0.899, 13.482], [4.378, 9.846, 13.436], [4.366, 2.733, 13.449], [1.578, 8.119, 13.463], [1.571, 4.456, 13.514], [6.1, 6.295, 13.994], [0.429, 10.046, 14.355], [0.431, 2.514, 14.37], [3.442, 8.066, 15.194], [3.47, 0.905, 15.305], [3.466, 4.509, 15.199], [4.894, 6.294, 16.032], [4.873, 9.895, 16.151], [4.886, 2.667, 16.157], [1.114, 8.123, 16.196], [1.087, 0.896, 16.265], [1.147, 4.452, 16.254], [2.48, 6.304, 17.108], [2.462, 9.844, 17.189], [2.467, 2.694, 17.197], [5.609, 8.052, 17.893], [5.588, 0.888, 17.965], [5.589, 4.518, 17.879], [4.173, 6.271, 18.833], [4.197, 9.835, 18.837], [4.215, 2.715, 18.826], [1.758, 8.046, 18.993], [1.755, 0.88, 19.009], [1.734, 4.52, 19.01], [0.361, 6.302, 19.992], [0.404, 9.827, 19.985], [0.406, 2.705, 19.959], [3.39, 8.058, 20.74], [3.474, 0.905, 20.705], [3.47, 4.541, 20.693]]}}], "notes_on_the_results": {"notes": ["the search could add or remove atoms at the chemical potentials given, as if from a reservoir, and the interface energy includes what that gained; had the two crystals been their only source, with pure elements left over, the same cells would give 1.72 J/m², or less if those elements reacted in turn"]}, "run_times": ["structure search with the learned potential PET-MAD, 2 runs (98 to 205 atoms): 584 to 1,116 s each on 16 vCPUs (AMD EPYC).", "r²SCAN relaxation in our DFT code, 2 runs (98 to 205 atoms): 127 to 501 s each on 16 vCPUs (AMD EPYC, Intel Xeon).", "r²SCAN single point in our DFT code (98 atoms): 251 s on 16 vCPUs (Intel Xeon).", "r²SCAN single point in our DFT code (205 atoms): 502 s on 16 vCPUs (Intel Xeon)."]}